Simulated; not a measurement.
{"formula": "La8P3S5", "space_group": "R-3m", "property": "optical response and colour of a metal", "method": {"name": "r²SCAN+rVV10", "program": "dft", "known_error": "In our tests on 21 metals, its reflectance near 633 nm missed the measured one by 4 percentage points in the median, but by 19 to 28 in copper, TiN and AuAl₂, and in an earlier test by 38 in VN."}, "notes": ["The spectrum is that of independent particles, without local fields or spin–orbit coupling. The free electrons' damping isn't calculated, but taken as 0.1 eV. The transitions between bands are smeared by 0.1 eV, and their lifetimes, which would smooth peaks and dips, are left out.", "A reflectance is a flat surface's at normal incidence, and the colour is that of its mirror reflection in daylight. They and ε are means over polarisations. The film is free-standing and has that mean ε, and the sunlight is AM1.5G. The sphere is far smaller than the wavelength, and a value for a range is a mean over photon energy. The dip is the lowest clear local minimum from 390 to 750 nm, and its place is only rough.", "r²SCAN+rVV10 misplaces the f levels of La, so the transitions from or to them are unreliable.", "The lowest plasmon is taken as the first energy at which ε₁ rises through zero with an ε₂ under 2, or under 5 if that zero is sharp. The strongest peak of energy loss can lie far higher."], "structure": {"cell": {"a": 8.401, "c": 20.541}, "sites": [["La", "6c", 0, 0, 0.2484], ["La", "18h", 0.1654, 0.8346, 0.0847], ["P", "9d", 0.5, 0, 0.5], ["S", "3a", 0, 0, 0], ["S", "3b", 0, 0, 0.5], ["S", "9e", 0.5, 0, 0]], "relaxed_in": "r²SCAN+rVV10", "starting_structure": "a guess, made by putting other elements into another crystal's structure, and relaxing or resizing it with learned potentials"}, "values": {"unscreened_plasma_energy_of_free_electrons_eV": 4.46, "least_unscreened_plasma_energy_over_polarisations_eV": 4.4, "polarisation_of_plasmon_and_onset": "none, as they are those of the mean ε", "lowest_plasmon_eV": 1.75, "interband_onset_eV": null, "width_of_clear_window_above_plasmon_eV": 0.38, "reflectance_percent": {"450 nm": 25, "550 nm": 15, "633 nm": 6, "650 nm": 5}, "permittivity_at_633_nm": {"ε1": 2.1, "ε2": 1.1}, "dip_in_reflectance": {"wavelength_nm": 670, "reflectance_percent": 4}, "interband_ε2": {"0.5 eV": 5.7, "0.75 eV": 1.5, "1 eV": 0.58, "1.25 eV": 0.46, "1.5 eV": 0.43, "2 eV": 0.87, "3 eV": 4.9, "5 eV": 6.1}, "colour_CIELAB": {"L*": 45, "a*": -10, "b*": -21, "C*": 23}, "sunlight_absorbed_by_an_opaque_piece_percent": 50, "daylight_through_a_10_nm_film_percent": 80, "width_of_hyperbolic_range_eV": 0.0, "absorption_of_a_small_sphere_in_water_um2_per_um3": {"400 to 700 nm": 10, "700 to 1350 nm": 32}, "mean_interband_ε2_from_800_to_2500_nm": 1.2}, "ground_state": {"method": "r²SCAN+rVV10", "program": "dft", "energy_above_hull_meV_per_atom": 1, "magnetic_order": "none"}, "notes_on_the_results": {"notes": ["The free electrons' plasma energy is 4.46 eV (4.5 across c and 4.4 along c). With the transitions between bands, the lowest plasmon lies at 1.75 eV, where the mean ε₁ rises through zero and ε₂, with the free electrons' part, is 0.88. By axis, the lowest plasmons are: 1.74 eV across c and 1.75 eV along c.", "Up to 8 eV, the mean ε₂ of the transitions between bands has local peaks of 5.2 at 2.8 eV, 7.8 at 4.7 eV and 8.0 at 6.0 eV. It is already over 1 at 0.3 eV, the lowest energy that is looked at, so no onset is given. But it falls under 1 higher up. Counting only energies below 5 eV, it stays there longest from 0.85 eV, and that stretch ends at 2.12 eV. It stays under 1 from the plasmon up to 2.12 eV, which is a clear window of 0.38 eV.", "Between 0.5 and 5 eV, a small sphere of it in water absorbs with its most prominent peak at 1.49 eV, where its cross-section for each volume is 155 μm² per μm³ and ε is −3.5 + 1.0i. The sphere's plasmon needs ε₁ near −3.5 and a small ε₂.", "From 7.20 eV to 7.34 eV, ε₁ is negative for one polarisation and positive for another. But to count as hyperbolic it has to be larger in size than ε₂ in both, and no such range is 0.05 eV wide. Within that stretch it comes nearest at 7.28 eV, where ε is −0.81 + 8.0i across c and 0.94 + 8.3i along c."]}, "run_times": {"this_property": ["r²SCAN+rVV10 single point with independent-particle optics (16 atoms, 175 k-points, 279 bands, k·p interpolation between the k-points): 94 s on 16 vCPUs (AMD EPYC)."]}}